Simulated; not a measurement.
{"formula": "Ta5Mn4P4", "space_group": "I4/m", "property": "magnetic moments under pressure", "method": {"name": "r²SCAN, from cells of slightly less and more volume with the shape and atoms relaxed, at 0 K", "program": "dft", "known_error": "In our tests of r²SCAN on three strongly magnetic metals, the net moment's fall with pressure was within 12% of the measured one in two of them, but three times too small in YFe₂, and in 29 crystals whose d ln m/d ln V was 1 or more, another meta-GGA found no magnetic order in half, and typically differed by a factor of two in the rest."}, "notes": ["The values leave out spin–orbit coupling.", "The remaining notes are on the crystal's structure and ground state.", "r²SCAN can give a metal moments that are too large, or that the real one lacks, and can choose the wrong order."], "caution": "The crystal's structure or ground state is in some doubt; see the notes after the results.", "structure": {"cell": {"a": 10.02, "c": 3.511}, "sites": [["Ta", "2a", 0, 0, 0], ["Ta", "8h", 0.301, 0.3709, 0], ["Mn", "8h", 0.1029, 0.5802, 0], ["P", "8h", 0.0575, 0.2524, 0]], "relaxed_in": "r²SCAN", "starting_structure": "a guess, made by putting other elements into another crystal's structure, and relaxing or resizing it with learned potentials"}, "values": {"log_moment_slope_with_log_volume": 3.03, "hydrostatic_bulk_modulus_GPa": 205}, "ground_state": {"method": "r²SCAN", "program": "dft", "energy_above_hull_meV_per_atom": 21, "magnetic_order": "antiferromagnetic"}, "notes_on_the_results": {"notes": ["With 2% less and more volume (steps of 0.02 in ln V), and the shape and atoms relaxed, in the same magnetic order, the pressure changes by +4.32 and −3.87 GPa, which is a bulk modulus of 205 GPa. Each 1% of volume changes a by 0.38% and c by 0.24%.", "The integral of the spin density's size, which is 0.76 μB per atom, changes by −6.04% when squeezed and by +6.08% when stretched, so d ln m/d ln V is 3.03.", "The remaining notes are on the crystal's structure and ground state.", "In its magnetic order, a distortion strains the crystal by up to 0.5% and shifts atoms by up to 0.03 Å, which is averaged out in the structure that is given."]}, "run_times": {"this_property": ["r²SCAN relaxation in a fixed cell, 7 runs (26 atoms, 300 k-points, spin-polarised): from 70 s (2 steps) to 2.5 min (5 steps) on 16 vCPUs (AMD EPYC), summing to 13 min."]}}